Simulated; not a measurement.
{"formula": "ZrFe4Pd", "space_group": "F-43m", "property": "plasma frequency and Fermi velocity", "method": {"name": "r²SCAN", "program": "The DFT code and BoltzTraP2 26.3.1", "known_error": "In our tests on 28 metals, its plasma frequencies missed the measured ones by 13% in the median and were mostly too high, most of all in the magnets Fe and FeSn, at 1.7 and 2.6 times the measured."}, "notes": ["BoltzTraP2 interpolated the bands from 104 irreducible k-points. The sums over the Fermi surface are at 300 K, without spin–orbit coupling. The plasma frequency is Drude's, unscreened. All electrons are taken to have one mean free path λ, which isn't calculated. Correlations that make electrons heavier are left out.", "These are the figures of the magnetic order that is given, and can change much with that order.", "The remaining notes are on the crystal's structure and ground state.", "r²SCAN puts the magnetic metals Cr, Fe and Co too low in energy beside many of their compounds, so one that has been made can seem unstable, most of all where that element is among its competing phases.", "r²SCAN can give a metal moments that are too large, or that the real one lacks, and can choose the wrong order."], "values": {"plasma_frequency_eV": 3.07, "rms_fermi_velocity_1e5_m_per_s": 2.26, "resistivity_times_mean_free_path_1e-16_ohm_m2": 16.3, "spin_polarisation_of_current_percent": 45}, "structure": {"cell": {"a": 6.932}, "sites": [["Zr", "4a", 0, 0, 0], ["Fe", "16e", 0.625, 0.625, 0.625], ["Pd", "4c", 0.25, 0.25, 0.25]], "relaxed_in": "r²SCAN", "starting_structure": "a calculated one from the Alexandria database"}, "ground_state": {"method": "r²SCAN", "program": "dft", "energy_above_hull_meV_per_atom": 102, "magnetic_order": "ferrimagnetic"}, "notes_on_the_results": {"notes": ["The mean plasma frequency is 2.61 eV for the majority spin and 1.62 eV for the minority spin, which add in squares. In these sums the two spins have 0.11 and 0.86 states per eV and atom, with root-mean-square velocities of 5.68 and 1.27 × 10⁵ m/s. With one relaxation time, the current's spin polarisation is 45%, in favour of the majority spin."]}, "run_times": {"this_property": ["r²SCAN single point with band energies, 2 runs (6 atoms, 1,024 k-points, spin-polarised): 32 s (bands at 45 k-points) and 42 s (bands at 104 k-points) on 4 vCPUs (Intel Xeon).", "r²SCAN single point with band energies (6 atoms, 1,024 k-points, bands at 320 k-points, spin-polarised): 31 s on 16 vCPUs (Intel Xeon).", "BoltzTraP2, band interpolation and Boltzmann transport, 2 runs (6 atoms, 9 bands): 9 s (45 irreducible k-points) and 9 s (104 irreducible k-points) on 4 vCPUs (Intel Xeon).", "Together these used 14 vCPU-minutes."]}}